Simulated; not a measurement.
{"formula": "Na2Hg(CO3)2", "space_group": "R-3", "property": "Bader charges", "method": {"name": "r²SCAN, with Bader's analysis of the density", "program": "our DFT code", "known_error": "In our tests on over 100 crystals, our DFT code's and VASP's mean charges of an element differed by 0.01 e in the median, and by about 0.3 e at most, in perchlorates, where our DFT code's match a calculation with all the electrons."}, "notes": ["A Bader charge is not an oxidation state: in a salt it's usually smaller, and in an alloy it also counts how the atoms share the space.", "Our own script averages the atoms' charges, and gives any maximum of the density on a bond between two like atoms of a non-metal or metalloid to those atoms.", "The values leave out spin–orbit coupling.", "The remaining notes are on the crystal's structure and ground state.", "The gap in r²SCAN is typically 20 to 30% too narrow, by our tests."], "values": {"mean_charges_e": {"Na": 0.89, "Hg": 1.22, "C": 2.35, "O": -1.28}, "mean_basin_volumes_Å3": {"Na": 8.2, "Hg": 18.5, "C": 3.2, "O": 14.8}}, "structure": {"cell": {"a": 5.052, "c": 17.712}, "sites": [["Na", "6c", 0, 0, 0.1851], ["Hg", "3a", 0, 0, 0], ["C", "6c", 0, 0, 0.4177], ["O", "18f", 0.0284, 0.2682, 0.5809]], "relaxed_in": "r²SCAN", "starting_structure": "a calculated one, made by putting other elements into a structure from the Materials Project or the Crystallography Open Database and relaxing it with the learned potential PET-OMat"}, "ground_state": {"method": "r²SCAN", "program": "our DFT code", "energy_above_hull_meV_per_atom": 15, "magnetic_order": "none"}, "notes_on_the_results": {"notes": ["The remaining notes are on the crystal's structure and ground state.", "The crystal lies 15 meV per atom above another structure of this formula, one built by analogy with a form of Na₂CuC₂O₆, in space group P2_1/c."]}, "run_times": {"this_property": ["Our DFT code, r²SCAN single point with Bader charges (11 atoms, 320 k-points): 17 s on 4 vCPUs (Intel Xeon)."]}}